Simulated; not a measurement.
{"fragment": "Al(N(CH3)2)Cl", "formula": "AlC2H6NCl", "face": "RhAl(110)", "about": "Part of a network of reactions for the thermal atomic layer deposition of RhAl on itself. The slab was cut from the crystal at rev-vdW-DF2's lattice (a = 2.990 Å), and is 6.4 Å thick, with its lowest 50% of atoms held and Al and Rh outermost. In rev-vdW-DF2 it had the lowest surface energy of 8 endings of 5 low-index faces that aren't polar, each in its smallest cell, at chemical potentials midway between those of the film's equilibria with its two neighbouring solids. In rev-vdW-DF2's tests of this slab with Cl, CO and an adatom, a finer k-mesh than the energies' moved an energy of adsorption by up to 0.04 eV (2.3%), a wider cell (where the site was the same) by 0.009 eV (0.5%), and more held layers by 0.06 eV (3.7%), where the percentages are of those energies' mean size.", "method": "Plane-wave PAW DFT. rev-vdW-DF2 made the structures and vibrations, from starts that learned potentials proposed, and r²SCAN+rVV10, optB88-vdW and RPBE are single points on those structures. optB88-vdW is close kin to rev-vdW-DF2, so their agreement shows little, and RPBE has no dispersion, so it binds large fragments too weakly. A star marks what is adsorbed. Each fragment is alone in its cell on a clean face, where a film that grows is crowded and rough. Energies are electronic, with no zero-point energy unless they say so. The slab is Al32Rh32, with its lowest 32 atoms held, in a cell of 1.01 nm² by 25 Å, with a dipole correction. Its k-mesh is 2×2 shifted for structures and 3×3 for energies, which are extrapolated from a Gaussian smearing of 0.2 eV. Each energy had a search for lower electronic states. rev-vdW-DF2's also tested for a magnet, and the other methods have spin only where it found one. Free molecules and solids were relaxed in rev-vdW-DF2 too, in cells and meshes of their own, and each method has one cutoff for them and the slab. Atoms count as bonded within 1.22 times the sum of their covalent radii plus 0.1 Å, and hollows of different stacking aren't told apart. Wavenumbers are with the slab held still, so by the reduced mass the stretch of a bond to one of its atoms is too low, by up to about half where that atom is much the lighter.", "search": "The learned potential PET-MAD relaxed 112 starts, which were made by docking it at random sites. It then tried 96 changes to the lowest. Another learned potential relaxed 144 more starts. DFT relaxed 5 of the proposed structures.", "known_errors": ["Against 9 binding energies of H, O and small molecules on Ru, Rh and Ir, derived from measurements, the mean absolute error was 0.33 eV (29% of the mean size) in rev-vdW-DF2, 0.49 (43%) in r²SCAN+rVV10, 0.33 (29%) in optB88-vdW and 0.29 (25%) in RPBE. In rev-vdW-DF2, all of them were too strong. RPBE's error is mostly that of NH₃ and two alkanes, which it binds too weakly or not at all. In rev-vdW-DF2, 7 differences between them of over 0.2 eV (0.61 on average) were 25% off, and 100% had the right sign. So rev-vdW-DF2 missed our pass mark (0.2 eV and 25%, with differences under 50% off and 85% right in sign). Trends between faces are barely tested. No measured case had a halogen, a precursor or a large ligand, or was on Mo or a compound.", "In all 26 whole reactions that were checked against tabulated enthalpies (of metal halides, carbonyls and RuO₄), all four methods put the way from the gaseous precursor to the film too far uphill, by a mean 1.6 to 1.9 eV a molecule (47% to 57% of the mean size). Their spread doesn't show this error, and how it's shared among the steps is unknown.", "A random 75 early fragments were searched again, about three times as hard and from another seed. In rev-vdW-DF2 that found a state over 0.1 eV lower (3% of a mean formation energy) in 6 of them, by at most 0.8 eV. The larger ones among them had had about 50 to 65 starts on PET-MAD, where later ones have 112."], "first_starts_that_became_something_else_on_PET-MAD": {"Al(N(CH3)2)* + Cl*": 13}, "formation_energy_eV": {"reaction": "Al(solid) + 2 CH4(g) + NH3(g) + HCl(g) → Al(N(CH3)2)Cl* + 3 H2(g)", "rev-vdW-DF2": -1.77, "r²SCAN+rVV10": -1.72, "optB88-vdW": -2.04, "RPBE": -0.33, "range": "1.71 eV, 117% of their mean size (0.32 eV without RPBE)", "signs": "agree"}, "in_rev-vdW-DF2": {"bonded": "Al to 2 Al and 2 Rh; N to 1 Al", "bonds_to_the_slab_Å": {"Al1–Rh(s)": [2.53, 2.53], "Al1–Al(s)": [2.7, 2.95], "N6–Al(s)": [2.05]}, "own_bonds_Å": {"Al1–N6": 1.94, "C2–N6": 1.48, "N6–C7": 1.48, "Al1–Cl11": 2.14}, "bader_charge_e": 0.32, "bader_charges_e": {"Al1": 2.02, "C2": 0.29, "N6": -1.5, "C7": 0.29, "Cl11": -0.82}, "work_function_eV": {"clean": 5.05, "with_it": 4.95}, "d_band_centre_of_the_bonded_atoms_when_clean_eV": -1.61, "largest_move_of_a_slab_atom_Å": 0.37, "poses_and_their_eV_above_it_on_the_structures_mesh": [["Al to 2 Al and 2 Rh; N to 1 Al", 0.0], ["Al to 2 Al and 2 Rh; N to 1 Rh", 0.47], ["Al to 2 Al and 2 Rh; Cl to 1 Al", 0.53], ["Al to 1 Rh; Cl to 1 Rh", 0.64]], "structure_Å": "Al1 0.00 0.00 1.92; C2 2.62 -0.39 3.09; H3 2.81 0.60 2.65; H4 3.56 -0.97 3.05; H5 2.34 -0.24 4.15; N6 1.54 -1.09 2.37; C7 1.24 -2.35 3.09; H8 0.36 -2.84 2.65; H9 2.09 -3.04 3.05; H10 1.00 -2.13 4.15; Cl11 -0.97 0.69 3.70; Al(s) -1.80 1.27 -0.04; Al(s) 1.80 -1.27 0.35; Rh(s) 0.81 1.22 -0.14; Rh(s) -0.88 -1.17 -0.14"}, "run_times": ["a search for a fragment's poses with the learned potential PET-MAD (75 atoms): 414 s on 16 vCPUs (AMD EPYC).", "relaxations with a learned potential, and not DFT (75 atoms): 21 s on one shared H100.", "rev-vdW-DF2 relaxation of a slab, 6 runs (64 to 75 atoms): 21 to 472 s each on 16 vCPUs (AMD EPYC, Intel Xeon).", "rev-vdW-DF2 single point on a slab, with a search for lower electronic states, 3 runs (64 to 75 atoms): 12 to 259 s each on 16 vCPUs (AMD EPYC).", "r²SCAN+rVV10 single point on a slab, with a search for lower electronic states, 2 runs (64 to 75 atoms): 72 to 281 s each on 16 vCPUs (AMD EPYC, Intel Xeon).", "optB88-vdW single point on a slab, with a search for lower electronic states, 2 runs (64 to 75 atoms): 21 to 37 s each on 16 vCPUs (AMD EPYC).", "RPBE single point on a slab, with a search for lower electronic states, 2 runs (64 to 75 atoms): 18 to 45 s each on 16 vCPUs (AMD EPYC, Intel Xeon).", "rev-vdW-DF2 force constants of an adsorbate by finite differences in the DFT code, 2 runs (75 atoms): 441 to 840 s each on 16 vCPUs (AMD EPYC, Intel Xeon)."]}